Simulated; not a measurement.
{"formula": "Bi3TaO7", "space_group": "C222_1", "property": "large polarons", "method": {"name": "r²SCAN, by Fröhlich's model and Feynman's solution of it, from the band masses, the Born charges and the vibrations at Γ", "program": "dft", "known_error": "In our tests on six simple semiconductors and halides, the electrons' coupling lay within 20% of the value that follows from measurements in five (listed by Devreese, arXiv:cond-mat/0004497) and was half of it in CuCl (whose measured phonon we took from memory), and holes, edges of d or f bands and compounds of Pb, Bi or Po weren't tested."}, "notes": ["Spin–orbit coupling is left out. Where an edge is made of the levels of Bi or Ta, other than s levels, it can change that carrier's mass severalfold, and the other values change with the mass.", "Masses are in electron masses, at the polar phonons' energy from each band edge, and α is the Fröhlich coupling. The model leaves out short-range forces, which can trap a carrier whatever its α.", "Here k is in the reciprocal vectors of the cell that is given.", "The remaining notes are on the crystal's structure and ground state.", "With spin–orbit coupling a gap in r²SCAN is usually too narrow, so it needn't be nearer the real one than the gap without."], "caution": "Some of these results are doubtful; see the notes after them.", "structure": {"cell": {"a": 7.876, "b": 10.931, "c": 7.608}, "sites": [["Bi", "4a", 0.0475, 0, 0], ["Bi", "8c", 0.2388, 0.2553, 0.7573], ["Ta", "4a", 0.5052, 0, 0], ["O", "4b", 0, 0.1354, 0.25], ["O", "4b", 0, 0.5527, 0.25], ["O", "4b", 0, 0.863, 0.25], ["O", "8c", 0.161, 0.3701, 0.0518], ["O", "8c", 0.2027, 0.3855, 0.4612]], "relaxed_in": "r²SCAN", "starting_structure": "a calculated one from the Alexandria database"}, "values": {"electron_frohlich_coupling": null, "electron_polaron_binding_meV": null, "electron_polaron_mass_m_e": null, "hole_frohlich_coupling": null, "hole_polaron_binding_meV": null, "hole_polaron_mass_m_e": null, "mean_longitudinal_polar_phonon_meV": null}, "ground_state": {"method": "r²SCAN", "program": "dft", "energy_above_hull_meV_per_atom": 20, "magnetic_order": "none"}, "notes_on_the_results": {"notes": ["A vibration at Γ is imaginary, at 150i cm⁻¹, so the crystal would distort. That vibration's kinetic energy is 82% O and 18% Bi.", "ε∞ is 6.01. What follows is for the undistorted crystal, and leaves out any vibration that stays imaginary with the long wave's own field. By the others, 1/ε∞ − 1/ε₀, as a mean over directions, is 0.152. The longitudinal polar modes that screen most lie between 38 and 85 meV. Of all this, only ε∞ counts as a value.", "Electrons, at the zone-boundary point k = (0, 1, 0): the conductivity mass is 0.59, and α uses ⟨√m⟩² = 0.59. Summed over the polar modes, α is 1.78, and with a mean phonon of 62 meV the length √(ħ/2mω) is 10.2 Å. The polaron is bound by 113 meV, and its mass is 0.83. Another valley at a point near k = (0.51, 0, 0.24), 0.08 eV further from the gap, is left out. None of these numbers for the electrons counts as a value, since the crystal would distort.", "Holes, at the zone-boundary point k = (0.5, 0.5, 0): the conductivity mass is 1.7, and α uses ⟨√m⟩² = 1.8. Summed over the polar modes, α is 3.11, and with a mean phonon of 62 meV the length √(ħ/2mω) is 5.8 Å. The polaron is bound by 200 meV, and its mass is 3.4. So heavy a carrier, with so short a length, may really be a small polaron, which this model doesn't describe. None of these numbers for the holes counts as a value, since the crystal would distort, and since in r²SCAN another valley at a point near k = (0, 0.3, 0), or a flat stretch of the band, lies within 0.05 eV of their edge, and the model leaves that out.", "The remaining notes are on the crystal's structure and ground state.", "The crystal lies 20 meV per atom above another structure of this formula, one built by analogy with a form of Gd₃TaO₇, in space group P-1.", "Without spin–orbit coupling, a wide gap in r²SCAN of an oxide of Bi is typically within about 10% of the measured edge of absorption."]}, "run_times": {"this_property": ["r²SCAN DFPT Γ-point phonons, permittivity and Born charges with their ground state (22 atoms, 48 k-points, further k-points of its own for the field's response): 7.7 min on 4 vCPUs (Intel Xeon 6975P-C).", "r²SCAN single point with band energies, 2 runs (22 atoms, 36 k-points): 16 s (bands at 56 k-points) and 26 s (bands at 91 k-points) on 16 vCPUs (AMD EPYC).", "r²SCAN single point with band energies, 5 runs (22 atoms, 36 k-points): from 24 s (bands at 8 k-points) to 29 s (bands at 17 k-points) on 4 vCPUs (AMD EPYC), summing to 2.2 min.", "Together these used 51 vCPU-minutes."]}}